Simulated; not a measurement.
{"formula": "Mg6Ag5Al", "space_group": "Immm", "property": "orbital make-up of the electronic states", "method": {"name": "r²SCAN, with Löwdin's projections of the states", "program": "our DFT code", "known_error": "In our tests on 61 crystals, our DFT code and VASP agreed within 0.05 eV on a centre and 1 point on a share nine times in ten, but another choice of orbitals often changes a share by 10 to 60% of itself, and typically moves a centre by 0.1 eV, or by 0.3 for an early metal's d and 0.7 for a metal's p."}, "notes": ["Our DFT code projects the states on free atoms' orbitals, made orthogonal by Löwdin's method, and our own script averages over energy, so counts and shares are approximate.", "A shell's centre is the mean energy of the middle 80% of its filled states, over all its element's atoms, and its marks are the means around their 10% and 90% points. Its count includes its share of the bonds, so a formally empty shell has one too.", "Energies are from the Fermi level, and states are counted down to −12 eV, or −17 for Al 3p. A shell may have gaps between its marks, so its centre is a mean and needn't be a level. Weight in a distant band can pull a mark far out, and the centre too.", "Densities of states are of both spins, and are converged to about 5%, except beside narrow peaks and in dips. Those at the Fermi level are averaged over about 0.1 eV, so beside a steep edge they take in its tail."], "caution": "Some of these results are doubtful; see the notes after them.", "values": {"filled_shells": {"Ag 4d": {"electrons_per_atom": 9.9, "centre_eV": -5.48, "lower_mark_eV": -6.1, "upper_mark_eV": -4.8}, "Al 3p": {"electrons_per_atom": 3.5, "centre_eV": -2.76, "lower_mark_eV": -6.0, "upper_mark_eV": -0.6}}, "states_at_the_fermi_level_per_eV_per_atom": 0.24, "mean_states_per_eV_per_atom_in_ranges_from_the_fermi_level": {"−1.5 to 0 eV": 0.29, "−0.3 to 0 eV": 0.26, "0 to 0.3 eV": 0.26, "0 to 1.5 eV": 0.26}, "shares_at_the_fermi_level_percent": {"Al 3p": 15, "Ag 4d": 4, "the rest": 81}, "states_at_the_fermi_level_per_eV_per_atom_of_its_element": {"Ag 4d": 0.024, "Al 3p": 0.44}}, "structure": {"cell": {"a": 4.64, "b": 6.708, "c": 13.995}, "sites": [["Mg", "4g", 0, 0.2418, 0], ["Mg", "8l", 0, 0.2536, 0.3302], ["Ag", "2b", 0, 0.5, 0.5], ["Ag", "4i", 0, 0, 0.1666], ["Ag", "4j", 0.5, 0, 0.3394], ["Al", "2c", 0.5, 0.5, 0]], "relaxed_in": "r²SCAN", "starting_structure": "a calculated one from the Alexandria database"}, "ground_state": {"method": "r²SCAN", "program": "our DFT code", "energy_above_hull_meV_per_atom": 24, "magnetic_order": "none"}, "notes_on_the_results": {"notes": ["Within 1.5 eV of the Fermi level the density of states, per eV and atom and averaged over about 0.1 eV, is highest (0.33) at −1.15 eV. Within 1.5 eV of the Fermi level it is lowest (0.24) at the Fermi level.", "The rest of the states lies in shells that aren't named, such as most elements' outer s, or in no orbital, as between the atoms. At the Fermi level it is so large that the named shells are a poor description. Most metals' empty p shells aren't projected on, so their neighbours' counts and shares take in part of that weight."]}, "run_times": {"this_property": ["Our DFT code, r²SCAN single point with density of states (12 atoms, 8×8×8 k-mesh, 15×15×15 k-mesh for the density of states): 43 s on 16 vCPUs (AMD EPYC)."]}}